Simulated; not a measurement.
{"formula": "Np(P2S6)2", "space_group": "I4_1/a", "property": "orbital make-up of the electronic states", "method": {"name": "r²SCAN, with Löwdin's projections of the states", "program": "our DFT code", "known_error": "In our tests on 61 crystals, our DFT code and VASP agreed within 0.05 eV on a centre and 1 point on a share nine times in ten, but another choice of orbitals often changes a share by 10 to 60% of itself, and typically moves a centre by 0.1 eV, or by 0.3 for an early metal's d and 0.7 for a metal's p."}, "notes": ["Our DFT code projects the states on free atoms' orbitals, made orthogonal by Löwdin's method, and our own script averages over energy, so counts and shares are approximate.", "A shell's centre is the mean energy of the middle 80% of its filled states, over all its element's atoms, and its marks are the means around their 10% and 90% points. Its count includes its share of the bonds, so a formally empty shell has one too.", "Energies are from the valence-band top, and states are counted down to −12 eV, or −17 for Np 6d, P 3p and S 3p. A shell may have gaps between its marks, so its centre is a mean and needn't be a level. Weight in a distant band can pull a mark far out, and the centre too.", "In reality the 5f states of Np are much changed by spin–orbit coupling and by correlation, which are left out, so their figures are only a rough guide.", "The shares of the highest filled and the lowest empty state are means over any states that are degenerate with them. Those within 0.3 eV can differ, since a flatter band nearby can outweigh that state.", "The rest of the states lies in shells that aren't named, such as most elements' outer s, or in no orbital, as between the atoms. Most metals' empty p shells aren't projected on, so their neighbours' counts and shares take in part of that weight.", "The d shell of Np is wide enough to take in part of the neighbours' states, so its weight in the filled states can be too high.", "The remaining notes are on the crystal's structure and ground state.", "A partly filled 5f shell has several states in r²SCAN, and a calculation can end in one that is up to 0.1 eV per atom above the lowest, with another gap and another ranking of the magnetic orders.", "The ground state's moments on neptunium are the spins alone, without the orbital moments that spin–orbit coupling brings. The real moments on neptunium, and their order, may be quite different, or they may vanish.", "r²SCAN puts the filled 5f levels of neptunium too high and the empty ones too low, so the real gap may be much wider than r²SCAN's.", "With spin–orbit coupling a gap in r²SCAN is usually too narrow, so it needn't be nearer the real one than the gap without.", "r²SCAN can choose the wrong magnetic order, or give one to a crystal that really has none."], "caution": "The crystal's structure or ground state is in some doubt; see the notes after the results.", "structure": {"origin_choice": 2, "cell": {"a": 13.167, "c": 9.862}, "sites": [["Np", "4a", 0, 0.25, 0.125], ["P", "16f", 0.0063, 0.0662, 0.3807], ["S", "16f", 0.0635, 0.4194, 0.5745], ["S", "16f", 0.0833, 0.3665, 0.9034], ["S", "16f", 0.0919, 0.4282, 0.2267]], "relaxed_in": "r²SCAN", "starting_structure": "a measured one from the Crystallography Open Database"}, "values": {"filled_shells": {"Np 6d": {"electrons_per_atom": 2.2, "centre_eV": null, "lower_mark_eV": null, "upper_mark_eV": -0.9}, "Np 5f": {"electrons_per_atom": 3.9, "centre_eV": -0.66, "lower_mark_eV": -1.6, "upper_mark_eV": -0.2}, "P 3p": {"electrons_per_atom": 2.8, "centre_eV": null, "lower_mark_eV": null, "upper_mark_eV": -3.5}, "S 3p": {"electrons_per_atom": 4.4, "centre_eV": -2.4, "lower_mark_eV": -6.3, "upper_mark_eV": -0.5}}, "shares_within_0.3_eV_of_the_valence_band_top_percent": {"S 3p": 78, "Np 5f": 19, "Np 6d": 1, "P 3p": 1, "the rest": 2}, "shares_within_0.3_eV_of_the_conduction_band_bottom_percent": {"Np 5f": 86, "S 3p": 12, "Np 6d": 1, "P 3p": 1, "the rest": 1}, "shares_of_the_highest_filled_state_percent": {"S 3p": 92, "Np 5f": 6, "P 3p": 1, "the rest": 1}, "shares_of_the_lowest_empty_state_percent": {"Np 5f": 89, "S 3p": 9, "P 3p": 1, "Np 6d": 1, "the rest": 1}, "other_spins_edge_below_the_valence_band_top_eV": 0.07, "other_spins_edge_above_the_conduction_band_bottom_eV": 0.97, "top_and_bottom_have_opposite_spins": false}, "ground_state": {"method": "r²SCAN", "program": "our DFT code", "energy_above_hull_meV_per_atom": 0, "magnetic_order": "ferromagnetic", "kind_of_order_is_decided_in_this_method": false}, "notes_on_the_results": {"notes": ["Part of Np 6d lies far down, among the s bands, which pull its lower mark down to −13.0 eV, and can pull its centre too, which comes out at −3.95 eV, so neither is given as a value.", "Part of P 3p lies far down, among the s bands, which pull its lower mark down to −13.4 eV, and can pull its centre too, which comes out at −7.43 eV, so neither is given as a value.", "The remaining notes are on the crystal's structure and ground state.", "Its volume ends 6% larger than in the measured structure from which it began, which is beyond the usual error.", "The magnetic order is undecided, since the lowest states are too close to rank with confidence. The spins lie 7.0 Å or more apart and hardly couple, so they would be paramagnetic at all but the lowest temperatures."]}, "run_times": {"this_property": ["Our DFT code, r²SCAN single point with density of states (34 atoms, 4×4×4 k-mesh, 7×7×7 k-mesh for the density of states, spin-polarised): 3.4 min on 16 vCPUs (AMD EPYC)."]}}